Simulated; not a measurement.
{"formula": "TaCrPt14", "space_group": "P4/mmm", "property": "Bader charges", "method": {"name": "r²SCAN, with Bader's analysis of the density", "program": "our DFT code", "known_error": "In our tests on over 100 crystals, our DFT code's and VASP's mean charges of an element differed by 0.01 e in the median, and by about 0.3 e at most, in perchlorates, where our DFT code's match a calculation with all the electrons."}, "notes": ["Sites are numbered by element in the order of the structure's list, and are given only where an element's atoms differ by 0.05 e or more.", "A Bader charge is not an oxidation state: in a salt it's usually smaller, and in an alloy it also counts how the atoms share the space.", "Our own script averages the atoms' charges, and gives any maximum of the density on a bond between two like atoms of a non-metal or metalloid to those atoms.", "Electrons between the atoms, as in an electride, count as an atom's unless the density has a maximum there.", "The values leave out spin–orbit coupling.", "The remaining notes are on the crystal's structure and ground state.", "r²SCAN puts the magnetic metals Cr, Fe and Co too low in energy beside many of their compounds, so one that has been made can seem unstable, most of all where that element is among its competing phases.", "r²SCAN can give a metal moments that are too large, or that the real one lacks, and can choose the wrong order."], "caution": "The crystal's structure or ground state is in some doubt; see the notes after the results.", "structure": {"cell": {"a": 5.559, "c": 7.899}, "sites": [["Ta", "1a", 0, 0, 0], ["Cr", "1c", 0.5, 0.5, 0], ["Pt", "1b", 0, 0, 0.5], ["Pt", "1d", 0.5, 0.5, 0.5], ["Pt", "2e", 0, 0.5, 0.5], ["Pt", "2f", 0, 0.5, 0], ["Pt", "8r", 0.2506, 0.2506, 0.2419]], "relaxed_in": "r²SCAN", "starting_structure": "a calculated one from the Alexandria database"}, "values": {"mean_charges_e": {"Ta": 1.89, "Cr": 1.22, "Pt": -0.22}, "charges_of_unlike_sites_e": {"Pt1": -0.05, "Pt2": -0.12, "Pt3": -0.06, "Pt4": -0.37, "Pt5": -0.26}, "mean_basin_volumes_Å3": {"Ta": 11.2, "Cr": 9.3, "Pt": 16.0}}, "ground_state": {"method": "r²SCAN", "program": "our DFT code", "energy_above_hull_meV_per_atom": 31, "magnetic_order": "antiferromagnetic", "kind_of_order_is_decided_in_this_method": false}, "notes_on_the_results": {"notes": ["The remaining notes are on the crystal's structure and ground state.", "The magnetic order is undecided, since the lowest states are too close to rank with confidence."]}, "run_times": {"this_property": ["Our DFT code, r²SCAN single point with Bader charges (32 atoms, 432 k-points, spin-polarised): 64 s on 16 vCPUs (AMD EPYC)."]}}